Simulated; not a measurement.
{"formula": "WAs2", "space_group": "C2/m", "property": "electric field gradients and quadrupole couplings", "method": {"name": "r²SCAN", "program": "dft", "known_error": "In our tests on 74 crystals, 83 quadrupole couplings of various elements lay typically 10% from the measured ones, and within 25% four times in five, though small ones can be far off."}, "notes": ["The gradients are for atoms at rest. Vzz is the tensor's principal value of largest size. A coupling is the size of eQVzz/h, for the isotope's tabulated quadrupole moment Q (Stone, IAEA, INDC(NDS)-0833, 2021). A site's number counts its element's sites in the structure's order.", "Spin–orbit coupling is left out, which can move the gradients at and beside W. In our tests it moved some heavy elements' by next to nothing, and Bi's in Bi₂Se₃ by over half.", "We haven't compared a gradient at W with measurement, so the known error doesn't cover it."], "caution": "Some of these results are doubtful; see the notes after them.", "values": {"sites": {"W": {"Vzz_1e21_V_per_m2": -14.6, "asymmetry": 0.92}, "As1": {"Vzz_1e21_V_per_m2": 13.6, "asymmetry": 0.99, "isotope": "75As", "quadrupole_coupling_size_MHz": 103, "highest_NQR_line_MHz": 59.1}, "As2": {"Vzz_1e21_V_per_m2": 3.82, "asymmetry": 0.99, "isotope": "75As", "quadrupole_coupling_size_MHz": 28.7, "highest_NQR_line_MHz": 16.5}}}, "structure": {"cell": {"a": 9.072, "b": 3.35, "c": 7.711, "beta": 119.38}, "sites": [["W", "4i", 0.1527, 0, 0.2014], ["As", "4i", 0.1454, 0, 0.5321], ["As", "4i", 0.4036, 0, 0.1072]], "relaxed_in": "r²SCAN", "starting_structure": "a calculated one from the Materials Project"}, "ground_state": {"method": "r²SCAN", "program": "dft", "energy_above_hull_meV_per_atom": 17, "magnetic_order": "none"}, "notes_on_the_results": {"notes": ["By Löwdin's projections, As1's p orbital along the axis of Vzz holds 0.98 electrons, and the two across it 1.20 each on average; As2's p orbital along the axis of Vzz holds 1.14 electrons, and the two across it 1.16 each on average. These counts move charge from anions to cations, so they compare only between sites with like neighbours, and to about 0.03 electron. They can explain a change of tens of percent in a gradient, but no smaller one.", "At W, a coarser mesh of k-points may change the gradient by up to a quarter, or by 0.04 × 10²¹ V/m² where it is small.", "Where the asymmetry is near 1, Vzz's sign and axis say little.", "The remaining notes are on the crystal's structure and ground state.", "Learned potentials relaxed some other structures of this formula and put them higher, and DFT didn't calculate them, so one may still be lower."]}, "run_times": {"this_property": ["r²SCAN single point with electric field gradients, 2 runs (6 atoms): 16 s (1,920 k-points) and 36 s (3,840 k-points) on 16 vCPUs (Intel Xeon).", "r²SCAN single point (6 atoms, 900 k-points): 20 s on 4 vCPUs (AMD EPYC).", "Together these used 15 vCPU-minutes."]}}